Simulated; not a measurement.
{"formula": "CaTa2O(P4O13)(P2O7)", "space_group": "C2/m", "property": "point defect", "of": {"defect": "F on O's site", "site": ["O", "4i", 0.2779, 0, 0.4601]}, "method": {"name": "HSE06 supercell at one k-point, with the atoms held where r²SCAN left them after a search in PBEsol, and corrected for its size", "program": "VASP 6.6.1, with our DFT code for the band gap and the permittivities, and pydefect 0.10.1 for the correction"}, "notes": ["Charges from +1 to −1 were calculated, in a supercell of 120 atoms whose images lie 10.6 Å apart. There, at one mean-value k-point, away from Γ, VASP relaxed eleven defect structures with PBEsol, and then, with r²SCAN, the best at each charge that the defect held. A relaxation stops, often at its first step in the second functional, once it is predicted to gain under 4 meV more in the first or 8 meV in the second, and that gain is counted. One that runs out of steps may have up to 50 meV left. The size correction (after Kumagai and Oba) uses a static permittivity of 6.7 to 7.9 by axis. Of three sites it is on the one that is lowest at a charge of +1, by 2.05 and 2.65 eV in PBEsol. Its other charges were started only there, and on another site its levels may differ. Of the 13 sites that O has, only three were calculated.", "Only the nearest neighbours are listed, so longer bonds may be left out.", "In such a compound of Ta, HSE06's gap may be too wide as well as too narrow, and the levels' depths err with it.", "The remaining notes are on the crystal's structure and ground state.", "In a wide-gap oxide of Ti, V, Nb, Ta, Mo or W, the gap in r²SCAN is typically 0 to 15% below the measured edge of absorption, by our tests."], "caution": "Some of these results are doubtful; see the notes after them.", "structure": {"cell": {"a": 13.312, "b": 10.642, "c": 12.413, "beta": 96.08}, "sites": [["Ca", "4i", 0.2248, 0, 0.6334], ["Ta", "4g", 0, 0.2444, 0], ["Ta", "4i", 0.2867, 0, 0.3209], ["P", "4i", 0.1403, 0, 0.9088], ["P", "4i", 0.3434, 0, 0.043], ["P", "8j", 0.0597, 0.2644, 0.6027], ["P", "8j", 0.1108, 0.2399, 0.267], ["O", "4h", 0, 0.3321, 0.5], ["O", "4i", 0.1265, 0, 0.7896], ["O", "4i", 0.2595, 0, 0.9428], ["O", "4i", 0.2779, 0, 0.4601], ["O", "4i", 0.2974, 0, 0.1463], ["O", "8j", 0.0245, 0.1956, 0.3385], ["O", "8j", 0.0573, 0.2386, 0.1497], ["O", "8j", 0.0943, 0.3815, 0.9722], ["O", "8j", 0.0988, 0.1161, 0.9647], ["O", "8j", 0.1014, 0.3701, 0.6764], ["O", "8j", 0.1306, 0.1702, 0.5689], ["O", "8j", 0.1518, 0.364, 0.2991], ["O", "8j", 0.185, 0.1312, 0.2774]], "relaxed_in": "r²SCAN", "starting_structure": "a guess, made by putting other elements into another crystal's structure, and relaxing or resizing it with learned potentials"}, "values": {"host_band_gap_eV": 4.82, "stable_charges": [1, 0], "further_charges_may_be_stable": true, "transition_levels": [{"charges": "+1/0", "above_valence_band_eV": null, "below_conduction_band_eV": null}]}, "ground_state": {"method": "r²SCAN", "program": "our DFT code", "energy_above_hull_meV_per_atom": 0, "magnetic_order": "none"}, "notes_on_the_results": {"notes": ["VASP then ran HSE06 on two of the defect's structures and on the perfect cell, with the atoms held. Those are the states that were stable in r²SCAN or might become so, and the hybrid hasn't tested any other charge. The valence-band top is the perfect cell's highest level, moved by r²SCAN's step from its k-point to the true top, and the gap of 4.8 eV is HSE06's by our DFT code. These values leave out spin–orbit coupling, which narrows the ground state's gap by 0.04 eV.", "As the Fermi level rises through the gap, the defect's charge goes from +1 to 0. (+1/0) isn't settled: at a charge of 0, the study in r²SCAN, with self-interaction taken out, traps its electron, and the hybrid binds it less than that study does, and by under 0.6 eV if at all, on a structure from that study. It isn't known whether the defect can turn negative.", "Counting from the valence-band top, the study from r²SCAN's energies, in the same gap, has (+1/0) at 3.80 eV. That study's energy at a charge of 0 isn't plain r²SCAN's, whose self-interaction tends to spread a carrier. The trapped electron's energy is taken from its orbital, as calculated in the same structure without that carrier.", "At a charge of +1, it has 1 Ta at 1.92 Å, where O had 1 Ta at 1.74 Å.", "With self-interaction taken out, the study in r²SCAN traps an electron 1.01 eV from the conduction-band bottom, at a charge of 0. Methods can differ by half an eV or more on such a carrier, even on one structure.", "At a charge of −1 the extra electrons spread widely from each of the search's usual starting structures that settled in PBEsol, whose conduction band lies too low. So three distorted starting structures were relaxed again at a k-point where that band lies 0.33 eV higher. None gave a settled structure with those electrons localised in the gap. A DX centre isn't ruled out.", "These further numbers aren't settled. A state at a charge of 0 isn't counted, since a carrier is bound less than in r²SCAN with its self-interaction taken out. If it is counted, then by HSE06's own states, at +1 and 0, (+1/0) lies 0.19 eV below the conduction-band bottom.", "No starting structure put a second electron into the first one's distortion, so a state with two may lie lower than any here, which would deepen its level or add one."], "on_the_method": {"known_error": "Twenty donors' levels were 0.13 eV from measured ones on average, but the eight deeper than 0.1 eV were 0.3 off and the worst 1.2."}}, "run_times": {"this_property": ["Our DFT code, r²SCAN single point (60 atoms, 16 k-points): 8 s on 16 vCPUs (AMD EPYC).", "Our DFT code, HSE06 single point with band energies (60 atoms, 9 k-points, bands at 1 k-point): 4.2 min on 32 vCPUs (Intel Xeon).", "Our DFT code, r²SCAN single point with band energies (60 atoms, 30 k-points, bands at 4 k-points): 17 s on 16 vCPUs (AMD EPYC).", "Our DFT code, r²SCAN DFPT Γ-point phonons, permittivity and Born charges with their ground state (60 atoms, 16 k-points, further k-points of its own for the field's response): 7.6 min on 16 vCPUs (Intel Xeon).", "pydefect, finite-size charge corrections, 14 runs: 2 to 5 s each on 4 vCPUs, summing to 35 s.", "Its runs, timed or not, include those on the perfect crystal, and the semilocal search for the defect's structures."]}}